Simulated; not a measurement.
{"formula": "C14H14FNO2", "space_group": "P-1", "property": "spin–orbit splittings at the band edges", "method": {"name": "r²SCAN with spin–orbit coupling", "program": "dft", "known_error": "In our tests on 11 semiconductors with no atom heavier than tellurium, r²SCAN's split-off energies were typically 5% under the measured ones (in Carrier and Wei, arXiv:cond-mat/0403409), while its gaps are usually too narrow, and its spin splittings have had only one test against measurement (Sakano et al., arXiv:1205.3005)."}, "notes": ["The bands, and so the gap, were made self-consistent with spin–orbit coupling, with no atom moved.", "The crystal has an inversion, which with time reversal keeps every level twofold, so no band's spins are split.", "Coordinates of k are in the reciprocal axes of the conventional cell.", "The remaining notes are on the crystal's structure and ground state.", "In a crystal of molecules, the gap in r²SCAN+rVV10 was typically 35 to 45% narrower than by G₀W₀ in our tests."], "values": {"r²SCAN_gap_without_the_coupling_eV": 4.25, "r²SCAN_gap_with_the_coupling_eV": 4.25, "valence_top_at": "Γ", "conduction_bottom_at": "zone-boundary point k = (0, 0, 0.5)", "valence_spin_splitting_meV": 0, "valence_spin_splitting_coefficient_α_eV_Å": 0, "conduction_spin_splitting_meV": 0, "conduction_spin_splitting_coefficient_α_eV_Å": 0}, "structure": {"cell": {"a": 7.958, "b": 8.083, "c": 8.802, "alpha": 98.69, "beta": 91.23, "gamma": 97.81}, "sites": [["C", "2i", -0.0113, 0.2452, 0.427], ["C", "2i", 0.0318, 0.9988, 0.2457], ["C", "2i", 0.0862, 0.701, 0.1712], ["C", "2i", 0.083, 0.1181, 0.3752], ["C", "2i", 0.1214, 0.9955, 0.8307], ["C", "2i", 0.1634, 0.7496, 0.6517], ["C", "2i", 0.2196, 0.8705, 0.7788], ["C", "2i", 0.2296, 0.6194, 0.0952], ["C", "2i", 0.2494, 0.4465, 0.137], ["C", "2i", 0.3044, 0.9188, 0.1524], ["C", "2i", 0.3483, 0.4575, 0.2892], ["C", "2i", 0.3837, 0.7587, 0.1286], ["C", "2i", 0.4839, 0.4256, 0.7067], ["C", "2i", 0.4841, 0.753, 0.2796], ["H", "2i", 0.0343, 0.3351, 0.5284], ["H", "2i", 0.1234, 0.3735, 0.1392], ["H", "2i", 0.1628, 0.0896, 0.9304], ["H", "2i", 0.1933, 0.6024, 0.972], ["H", "2i", 0.2391, 0.6506, 0.6136], ["H", "2i", 0.2721, 0.5063, 0.3838], ["H", "2i", 0.3156, 0.3786, 0.045], ["H", "2i", 0.3417, 0.87, 0.8353], ["H", "2i", 0.3691, 0.3308, 0.306], ["H", "2i", 0.3978, 0.1602, 0.7147], ["H", "2i", 0.4108, 0.4219, 0.5994], ["H", "2i", 0.4054, 0.4726, 0.8002], ["H", "2i", 0.4113, 0.799, 0.3781], ["H", "2i", 0.4696, 0.7607, 0.0337], ["O", "2i", 0.051, 0.3662, 0.7968], ["O", "2i", 0.3681, 0.0621, 0.1452], ["N", "2i", 0.1368, 0.8761, 0.1934], ["F", "2i", 0.2279, 0.1078, 0.452]], "relaxed_in": "r²SCAN+rVV10", "starting_structure": "a measured one from the Crystallography Open Database"}, "ground_state": {"method": "r²SCAN+rVV10", "program": "dft", "energy_above_hull_meV_per_atom": 187, "magnetic_order": "none"}, "notes_on_the_results": {"notes": ["Without the coupling, neither edge is a threefold level that lies clear of the other bands, so no split-off energy is given.", "The remaining notes are on the crystal's structure and ground state.", "Its volume ends 6% smaller than in the measured structure from which it began. The calculation leaves out thermal and zero-point expansion."]}, "run_times": {"this_property": ["r²SCAN single point, 2 runs (64 atoms): 12 s (3×3×3 k-mesh) and 27 s (80 k-points) on 16 vCPUs.", "r²SCAN single point with band energies, 3 runs (64 atoms, 3×3×3 k-mesh): from 9 s (bands at 37 k-points) to 54 s (bands at 106 k-points) on 16 vCPUs, summing to 86 s.", "r²SCAN+SOC single point with band energies (64 atoms, 3×3×3 k-mesh, with a search for the band edges over many further k-points): 21 s on 16 vCPUs (AMD EPYC).", "Together these used 39 vCPU-minutes."]}}